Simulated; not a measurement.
{"formula": "Rb3N2F9", "space_group": "P321", "property": "spin–orbit splittings at the band edges", "method": {"name": "r²SCAN with spin–orbit coupling", "program": "dft", "known_error": "In our tests on 11 semiconductors with no atom heavier than tellurium, r²SCAN's split-off energies were typically 5% under the measured ones (in Carrier and Wei, arXiv:cond-mat/0403409), while its gaps are usually too narrow, and its spin splittings have had only one test against measurement (Sakano et al., arXiv:1205.3005)."}, "notes": ["The bands, and so the gap, were made self-consistent with spin–orbit coupling, with no atom moved.", "Coordinates of k are in the reciprocal axes of the conventional cell.", "The remaining notes are on the crystal's structure and ground state.", "The gap of a halide in r²SCAN+rVV10 is typically 25 to 35% too narrow, by our tests."], "caution": "The crystal's structure or ground state is in some doubt; see the notes after the results.", "values": {"r²SCAN_gap_without_the_coupling_eV": 4.63, "r²SCAN_gap_with_the_coupling_eV": 4.63, "valence_top_at": "near k = (0.33, 0.33, 0.33)", "conduction_bottom_at": "Γ", "valence_spin_splitting_meV": 1, "conduction_spin_splitting_meV": 0, "conduction_spin_splitting_coefficient_α_eV_Å": "under 0.05"}, "structure": {"cell": {"a": 7.041, "c": 6.678}, "sites": [["Rb", "1a", 0, 0, 0], ["Rb", "2d", "1/3", "2/3", 0.1987], ["N", "2d", "1/3", "2/3", 0.7484], ["F", "3e", 0.3683, 0, 0], ["F", "6g", 0.1693, 0.688, 0.6517]], "relaxed_in": "r²SCAN+rVV10", "starting_structure": "a calculated one, made by putting other elements into a structure from the Materials Project or the Crystallography Open Database and relaxing it with the learned potential PET-OMat"}, "ground_state": {"method": "r²SCAN+rVV10", "program": "dft", "energy_above_hull_meV_per_atom": 109, "magnetic_order": "none"}, "notes_on_the_results": {"notes": ["Without the coupling, neither edge is a threefold level that lies clear of the other bands, so no split-off energy is given.", "Spins at the valence edge: the band's two branches lie 1.3 meV apart. The edge is a valley away from the k-points at which time reversal makes them meet, so it has no linear coefficient.", "Spins at the conduction edge: the band's two branches lie within 1 meV of each other. Near Γ they have no splitting that is linear in k, or one with a coefficient under 0.05 eV Å.", "The remaining notes are on the crystal's structure and ground state.", "The crystal's strongest bonds, judged by their lengths, formed layers before its relaxation, and now form a three-dimensional network."]}, "run_times": {"this_property": ["r²SCAN single point, 2 runs (14 atoms): 18 s (48 k-points) and 20 s (144 k-points) on 4 vCPUs (Intel Xeon).", "r²SCAN single point with band energies, 2 runs (14 atoms, 48 k-points): 23 s (bands at 16 k-points) and 29 s (bands at 40 k-points) on 4 vCPUs (Intel Xeon).", "r²SCAN+SOC single point with band energies (14 atoms, 48 k-points, with a search for the band edges over many further k-points): 25 s on 16 vCPUs (Intel Xeon).", "Together these used 13 vCPU-minutes."]}}